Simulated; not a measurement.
{"formula": "Be2(BO3)(OH)", "space_group": "Pbca", "property": "relaxed structure and ground state", "method": {"name": "PBEsol", "program": "dft", "in_general": "The crystal is relaxed with density functional theory in a plane-wave PAW code, using PBEsol, a GGA functional, with spin. DFT starts from a learned potential's guess (PET-MAD or PET-OMat) where that lies near the starting structure, and from the starting structure too where the guess goes far. A few collinear magnetic orders are tried wherever a moment survives, and the relaxation keeps the starting symmetry unless such an order lowers it. All this is at 0 K, for perfectly ordered crystals, without zero-point energy, spin–orbit coupling, a Hubbard U or long-range dispersion forces."}, "structure": {"cell": {"a": 4.427, "b": 9.804, "c": 12.078}, "sites": [["Be", "8c", 0.2219, 0.236, 0.0689], ["Be", "8c", 0.2391, 0.0003, 0.189], ["H", "8c", 0.0343, 0.1849, 0.7262], ["B", "8c", 0.2257, 0.1055, 0.3935], ["O", "8c", 0.0843, 0.5991, 0.1022], ["O", "8c", 0.1184, 0.6879, 0.4657], ["O", "8c", 0.1191, 0.5356, 0.3128], ["O", "8c", 0.2077, 0.1633, 0.6771]], "relaxed_in": "PBEsol", "starting_structure": "a calculated one from the Materials Project", "before_relaxation": {"space_group": "Pbca", "cell": {"a": 4.431, "b": 9.731, "c": 12.124}, "sites": [["Be", "8c", 0.222, 0.2354, 0.068], ["Be", "8c", 0.2397, 0.0004, 0.1893], ["H", "8c", 0.0369, 0.1876, 0.7247], ["B", "8c", 0.2262, 0.1046, 0.3938], ["O", "8c", 0.0829, 0.5985, 0.1021], ["O", "8c", 0.118, 0.6865, 0.4662], ["O", "8c", 0.1188, 0.5357, 0.3127], ["O", "8c", 0.2042, 0.1638, 0.6757]]}}, "values": {"volume_Å3_per_atom": 8.19, "density_g_per_cm3": 2.38, "formation_energy_eV_per_atom": -2.42, "band_gap_eV": 5.88, "least_direct_gap_eV": 5.88, "magnetic_order": "none"}, "notes_on_the_results": {"notes": ["Relaxed Be₂(BO₃)(OH): space group Pbca, 64 atoms in the primitive cell, 8.19 Å³ per atom, 2.38 g/cm³", "Neighbours: Be1 and Be2 have 4 O at 1.62 to 1.66 Å [BeO₄ tetrahedron, angles 103 to 117°]. H has 1 O at 0.99 Å, and faces 1 O at 1.87 Å (O–H···O 161°). B has 3 O (2 at 1.37 and 1 at 1.38 Å). O1, O2 and O3 have 1 B at 1.37 to 1.38 Å and 2 Be at 1.62 to 1.66 Å. O4 has 1 H at 0.99 Å and 2 Be at 1.63 and 1.64 Å (Be–O–Be 131°). The shortest Be–Be distance is 2.66 Å.", "Formation energy: −2.420 eV per atom, from hcp Be (space group P6_3/mmc), H₂ molecules, α-rhombohedral B (space group R-3m) and O₂ molecules.", "Magnetism: no moments survive from a start with parallel spins.", "Band gap (PBEsol): 5.88 eV, direct, at Γ."]}, "run_times": {"this_calculation": ["The learned potential PET-MAD, first guess at the structure, which DFT may not use (64 atoms): 17 s on 4 vCPUs (AMD EPYC).", "PBEsol single point, 2 runs (64 atoms): 6 s (20 k-points, spin-polarised) and 44 s (84 k-points) on 16 vCPUs.", "PBEsol relaxation (64 atoms, 20 k-points, 6 steps): 12 s on 16 vCPUs (AMD EPYC).", "PBEsol single point with band energies (64 atoms, 20 k-points, bands at 54 k-points): 12 s on 16 vCPUs (AMD EPYC).", "PBEsol single point with band energies (64 atoms, 20 k-points, bands at 4 k-points): 13 s on 4 vCPUs (AMD EPYC).", "Together these used 22 vCPU-minutes."]}}